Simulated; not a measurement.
{"formula": "TiNbB4", "space_group": "P6/mmm", "property": "plasma frequency and Fermi velocity", "method": {"name": "r²SCAN", "program": "The DFT code and BoltzTraP2 26.3.1", "known_error": "In our tests on 28 metals, its plasma frequencies missed the measured ones by 13% in the median and were mostly too high, most of all in the magnets Fe and FeSn, at 1.7 and 2.6 times the measured."}, "notes": ["BoltzTraP2 interpolated the bands from 288 irreducible k-points. The sums over the Fermi surface are at 300 K, without spin–orbit coupling. The plasma frequency is Drude's, unscreened. All electrons are taken to have one mean free path λ, which isn't calculated. Correlations that make electrons heavier are left out."], "structure": {"cell": {"a": 3.065, "c": 6.538}, "sites": [["Ti", "1a", 0, 0, 0], ["Nb", "1b", 0, 0, 0.5], ["B", "4h", "1/3", "2/3", 0.2417]], "relaxed_in": "r²SCAN", "starting_structure": "a calculated one from the Materials Project"}, "values": {"plasma_frequency_eV": 6.82, "rms_fermi_velocity_1e5_m_per_s": 8.23, "resistivity_times_mean_free_path_1e-16_ohm_m2": 8.9, "lowest_plasma_frequency_eV": 6.76, "highest_plasma_frequency_eV": 6.84, "resistivity_times_mean_free_path_along_best_axis_1e-16_ohm_m2": 8.79, "resistivity_times_mean_free_path_along_worst_axis_1e-16_ohm_m2": 9.12}, "ground_state": {"method": "r²SCAN", "program": "dft", "energy_above_hull_meV_per_atom": 0, "magnetic_order": "none"}, "notes_on_the_results": {"notes": ["The plasma frequency is 6.84 eV in the ab plane and 6.76 along c, with a root mean square of 6.82. On their own k-mesh, these sums have 0.23 states per eV and atom at the Fermi level.", "The resistivity times λ is 8.79 × 10⁻¹⁶ Ω m² in the ab plane and 9.12 along c, with a harmonic mean of 8.90."]}, "run_times": {"this_property": ["r²SCAN single point with band energies, 3 runs (6 atoms, 1,014 k-points): from 9 s (bands at 108 k-points) to 19 s (bands at 320 k-points) on 4 vCPUs (AMD EPYC), summing to 39 s.", "BoltzTraP2, band interpolation and Boltzmann transport, 2 runs (6 atoms): 12 s (4 bands, 108 irreducible k-points) and 20 s (5 bands, 288 irreducible k-points) on 4 vCPUs (AMD EPYC).", "Together these used 4.7 vCPU-minutes."]}}